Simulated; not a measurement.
{"formula": "La3NpO4Cl4", "space_group": "P4mm", "property": "electric field gradients and quadrupole couplings", "method": {"name": "r²SCAN+U (U = 1 eV on Np)", "program": "dft", "known_error": "In our tests on 74 crystals, none a known magnet or with a U, 83 quadrupole couplings lay typically 10% from the measured ones, but small ones can be far off, and in four salts with nearly degenerate d orbitals Fe's Mössbauer splittings were mostly 1.6 to 3 times too large."}, "notes": ["The gradients are for atoms at rest. Vzz is the tensor's principal value of largest size. A coupling is the size of eQVzz/h, for the isotope's tabulated quadrupole moment Q (Stone, IAEA, INDC(NDS)-0833, 2021). A site's number counts its element's sites in the structure's order.", "Spin–orbit coupling is left out, which can move the gradients at and beside Np. In our tests it moved some heavy elements' by next to nothing, and Bi's in Bi₂Se₃ by over half.", "The gradients are those of the magnetic state, whose order, uneven filling of the orbitals or slight distortion can give a site a gradient or an asymmetry that the structure's symmetry forbids. Where it makes a site's atoms differ, the largest is given. An NQR line leaves out the hyperfine field of that order, which would split it.", "The remaining notes are on the crystal's structure and ground state.", "The ground state's moments on neptunium are the spins alone, without the orbital moments that spin–orbit coupling brings. The real moments on neptunium, and their order, may be quite different, or they may vanish.", "With spin–orbit coupling a gap in r²SCAN+U is usually too narrow, so it needn't be nearer the real one than the gap without.", "r²SCAN+U can choose the wrong magnetic order, or give one to a crystal that really has none."], "caution": "The crystal's structure or ground state is in some doubt; see the notes after the results.", "structure": {"cell": {"a": 4.099, "c": 13.869}, "sites": [["La", "1a", 0, 0, 0], ["La", "1a", 0, 0, 0.4961], ["La", "1b", 0.5, 0.5, 0.6721], ["Np", "1b", 0.5, 0.5, 0.1747], ["O", "2c", 0.5, 0, 0.0877], ["O", "2c", 0.5, 0, 0.5841], ["Cl", "1a", 0, 0, 0.2682], ["Cl", "1a", 0, 0, 0.7697], ["Cl", "1b", 0.5, 0.5, 0.3982], ["Cl", "1b", 0.5, 0.5, 0.9028]], "relaxed_in": "r²SCAN+U (U = 1 eV on Np)", "starting_structure": "a calculated one, made by putting other elements into a structure from the Materials Project or the Crystallography Open Database and relaxing it with the learned potential PET-OMat"}, "values": {"sites": {"La1": {"Vzz_1e21_V_per_m2": 5.99, "asymmetry": 0.02, "isotope": "139La", "quadrupole_coupling_size_MHz": 29.8, "highest_NQR_line_MHz": 6.39}, "La2": {"Vzz_1e21_V_per_m2": 5.0, "asymmetry": 0.01, "isotope": "139La", "quadrupole_coupling_size_MHz": 24.9, "highest_NQR_line_MHz": 5.33}, "La3": {"Vzz_1e21_V_per_m2": 5.86, "asymmetry": 0.01, "isotope": "139La", "quadrupole_coupling_size_MHz": 29.2, "highest_NQR_line_MHz": 6.26}, "Np": {"Vzz_1e21_V_per_m2": null}, "O1": {"Vzz_1e21_V_per_m2": 0.64, "asymmetry": 0.71, "isotope": "17O", "quadrupole_coupling_size_MHz": 0.396, "highest_NQR_line_MHz": 0.11}, "O2": {"Vzz_1e21_V_per_m2": 0.3, "asymmetry": 0.17, "isotope": "17O", "quadrupole_coupling_size_MHz": 0.184, "highest_NQR_line_MHz": 0.055}, "Cl1": {"Vzz_1e21_V_per_m2": -1.28, "asymmetry": 0.1, "Vzz_axis": "towards a neighbouring La", "isotope": "35Cl", "quadrupole_coupling_size_MHz": 2.54, "highest_NQR_line_MHz": 1.27}, "Cl2": {"Vzz_1e21_V_per_m2": -0.76, "asymmetry": 0.02, "Vzz_axis": "along c (towards a neighbouring La)", "isotope": "35Cl", "quadrupole_coupling_size_MHz": 1.49, "highest_NQR_line_MHz": 0.747}, "Cl3": {"Vzz_1e21_V_per_m2": -0.078, "asymmetry": 0.33, "Vzz_axis": "towards a neighbouring O", "isotope": "35Cl", "quadrupole_coupling_size_MHz": 0.154, "highest_NQR_line_MHz": 0.078}, "Cl4": {"Vzz_1e21_V_per_m2": -0.56, "asymmetry": 0.0, "Vzz_axis": "along c (towards a neighbouring La)", "isotope": "35Cl", "quadrupole_coupling_size_MHz": 1.12, "highest_NQR_line_MHz": 0.558}}}, "ground_state": {"method": "r²SCAN+U", "program": "dft", "energy_above_hull_meV_per_atom": 2, "magnetic_order": "ferromagnetic", "kind_of_order_is_decided_in_this_method": false}, "notes_on_the_results": {"notes": ["In 10²¹ V/m², Vzz comes out as +18.4 (asymmetry 0.03) at Np. That isn't given as a value, since the f shell may be partly filled, and this calculation can't be relied on for which of its orbitals are filled.", "By Löwdin's projections, Cl1's p orbital along the axis of Vzz holds 1.82 electrons, and the two across it 1.81 each on average; Cl2's p orbital along the axis of Vzz holds 1.83 electrons, and the two across it 1.83 each on average; Cl4's p orbital along the axis of Vzz holds 1.83 electrons, and the two across it 1.83 each on average. These counts move charge from anions to cations, so they compare only between sites with like neighbours, and to about 0.03 electron. In our tests an imbalance of under 0.2 electron followed the gradient poorly.", "The remaining notes are on the crystal's structure and ground state.", "The magnetic order is undecided, since the lowest states are too close to rank with confidence.", "An order of the f orbitals shifts atoms by up to 0.02 Å, which is averaged out in the structure that is given.", "The electrons with a U may settle in several states, and this is the lowest that a search found in this cell."]}, "run_times": {"this_property": ["r²SCAN+U single point with electric field gradients (12 atoms, 192 k-points, spin-polarised): 48 s on 16 vCPUs (AMD EPYC).", "r²SCAN+U single point (12 atoms, 192 k-points, spin-polarised): 1.7 min on 16 vCPUs (Intel Xeon).", "Together these used 39 vCPU-minutes."]}}